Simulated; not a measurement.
{"formula": "MnNi2Cu", "space_group": "I-4m2", "property": "magnetic ground state among collinear orders", "method": {"name": "r²SCAN", "program": "dft", "known_error": "On metals of V to Ni other than oxides and halides in our tests, it told rightly whether a magnet has a net moment or is an antiferromagnet in 82 of 96, made strong magnets' net moments 14% too large on average, and gave moments to 13 of 22 that have no magnetic order. Its competing phases and elements may have used any of our builds. Put on one zero, their energies agreed within 0.13 meV per atom in nine of ten, but about one magnetic run in fifty ended in another state."}, "notes": ["The moments are spins alone, and a site's is that within a sphere whose radius is about 0.4 of its atom's shortest bond.", "A label such as Ni1 counts that element's sites, in the structure's order.", "Moments that are too large can reverse the polarisation's sign, as they do in iron.", "In our tests r²SCAN made most magnetic metals' net moments too large, a few by over half. A weak moment can be several times too large, and even a large one may not be real."], "caution": "Some of these results are doubtful; see the notes after them.", "values": {"magnetic_order": "ferrimagnetic", "kind_of_order_is_decided_in_this_method": true, "net_moment_μB_per_formula_unit": 0.27, "magnetisation_T": 0.068, "site_moments_μB": {"Mn": [3.62, -3.62], "Ni1": [0.67, -0.42], "Ni2": 0.16}, "spin_polarisation_at_fermi_level_percent": -39, "list_of_orders": [{"order": "the ground state's order (spins opposed in none of the Mn–Mn pairs at 3.56 Å, all at 4.41 Å and none at 7.26 Å)", "energy_meV_per_magnetic_atom": -45}, {"order": "parallel spins", "energy_meV_per_magnetic_atom": 0}, {"order": "spins opposed in half of the Mn–Mn pairs at 3.56 Å, 1/4 at 4.41 Å and none at 7.26 Å", "energy_meV_per_magnetic_atom": 28}, {"order": "spins opposed in half of the Mn–Mn pairs at 3.56 Å, 3/4 at 4.41 Å and none at 7.26 Å", "energy_meV_per_magnetic_atom": 36}, {"order": "spins opposed in all of the Mn–Mn pairs at 3.56 Å, half at 4.41 Å and none at 7.26 Å", "energy_meV_per_magnetic_atom": 68}]}, "structure": {"cell": {"a": 3.537, "c": 7.307}, "sites": [["Mn", "2a", 0, 0, 0], ["Ni", "2b", 0, 0, 0.5], ["Ni", "2c", 0, 0.5, 0.25], ["Cu", "2d", 0, 0.5, 0.75]], "relaxed_in": "r²SCAN", "starting_structure": "a calculated one from the Alexandria database"}, "ground_state": {"method": "r²SCAN", "program": "dft", "energy_above_hull_meV_per_atom": 77}, "notes_on_the_results": {"notes": ["By their coarse meshes of k-points, the list's energies can be several meV off.", "The polarisation is averaged over about 0.1 eV, and is negative since it favours the minority spin.", "Another structure of this formula, one from Alexandria in space group P4/mmm, lies 35 meV per atom below the crystal.", "Spins are parallel out to 3.54 Å, and opposed in all of the Mn–Ni1 pairs at 3.65 Å and in all of the Mn–Mn pairs at 4.43 Å. That leaves out the Ni atoms with smaller moments.", "This is the lowest state found from eight collinear starts. The list's distances and energies, per magnetic atom, are from rougher runs with fewer k-points, on the structure relaxed from parallel spins. With the two compared states relaxed and with the full k-points, this state lies 46 meV per magnetic atom below parallel spins. The list leaves out further states, from +47 up. The atoms that count as magnetic here are all of the Mn and 1/4 of the Ni."]}}